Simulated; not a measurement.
{"formula": "YCuGa", "space_group": "P6_3/mmc", "property": "orbital make-up of the electronic states", "method": {"name": "r²SCAN, with Löwdin's projections of the states", "program": "our DFT code", "known_error": "In our tests on 61 crystals, our DFT code and VASP agreed within 0.05 eV on a centre and 1 point on a share nine times in ten, but another choice of orbitals often changes a share by 10 to 60% of itself, and typically moves a centre by 0.1 eV, or by 0.3 for an early metal's d and 0.7 for a metal's p."}, "notes": ["Our DFT code projects the states on free atoms' orbitals, made orthogonal by Löwdin's method, and our own script averages over energy, so counts and shares are approximate.", "A shell's centre is the mean energy of the middle 80% of its filled states, over all its element's atoms, and its marks are the means around their 10% and 90% points. Its count includes its share of the bonds, so a formally empty shell has one too.", "Energies are from the Fermi level, and states are counted down to −12 eV, or −17 for Y 4d, Ga 4s and Ga 4p. A shell may have gaps between its marks, so its centre is a mean and needn't be a level. Weight in a distant band can pull a mark far out, and the centre too.", "Densities of states are of both spins, and are converged to about 5%, except beside narrow peaks and in dips. Those at the Fermi level are averaged over about 0.1 eV, so beside a steep edge they take in its tail.", "The rest of the states lies in shells that aren't named, such as most elements' outer s, or in no orbital, as between the atoms. Most metals' empty p shells aren't projected on, so their neighbours' counts and shares take in part of that weight.", "The d shell of Y is wide enough to take in part of the neighbours' states, so its weight in the filled states and at the Fermi level can be too high."], "caution": "The crystal's structure or ground state is in some doubt; see the notes after the results.", "structure": {"cell": {"a": 4.32, "c": 7.104}, "sites": [["Y", "2a", 0, 0, 0], ["Cu", "2c", "1/3", "2/3", 0.25], ["Ga", "2d", "1/3", "2/3", 0.75]], "relaxed_in": "r²SCAN", "starting_structure": "a calculated one from the Open Quantum Materials Database"}, "values": {"filled_shells": {"Y 4d": {"electrons_per_atom": 2.1, "centre_eV": -2.3, "lower_mark_eV": -6.2, "upper_mark_eV": -0.3}, "Cu 3d": {"electrons_per_atom": 9.7, "centre_eV": -3.19, "lower_mark_eV": -3.7, "upper_mark_eV": -2.6}, "Ga 4s": {"electrons_per_atom": 1.2, "centre_eV": -6.48, "lower_mark_eV": -7.8, "upper_mark_eV": -2.6}, "Ga 4p": {"electrons_per_atom": 2.7, "centre_eV": -2.03, "lower_mark_eV": -4.5, "upper_mark_eV": -0.3}}, "states_at_the_fermi_level_per_eV_per_atom": 0.52, "mean_states_per_eV_per_atom_in_ranges_from_the_fermi_level": {"−1.5 to 0 eV": 0.62, "−0.3 to 0 eV": 0.58, "0 to 0.3 eV": 0.58, "0 to 1.5 eV": 0.47}, "shares_at_the_fermi_level_percent": {"Y 4d": 45, "Ga 4p": 38, "Cu 3d": 9, "Ga 4s": 1, "the rest": 7}, "states_at_the_fermi_level_per_eV_per_atom_of_its_element": {"Y 4d": 0.7, "Cu 3d": 0.15, "Ga 4s": 0.009, "Ga 4p": 0.6}}, "ground_state": {"method": "r²SCAN", "program": "our DFT code", "energy_above_hull_meV_per_atom": 21, "magnetic_order": "none"}, "notes_on_the_results": {"notes": ["Within 1.5 eV of the Fermi level the density of states, per eV and atom and averaged over about 0.1 eV, is highest (0.75) at −0.40 eV. It stays above half of that from −1.68 to +1.23 eV, which reaches beyond those 1.5 eV. Within 1.5 eV of the Fermi level it is lowest (0.33) at the upper end of that range.", "The remaining notes are on the crystal's structure and ground state.", "The crystal lies 21 meV per atom above another structure of this formula, one from Alexandria in space group Pnma."]}, "run_times": {"this_property": ["Our DFT code, r²SCAN single point with density of states (6 atoms, 500 k-points, 3,240-point k-mesh for the density of states): 53 s on 4 vCPUs (Intel Xeon)."]}}